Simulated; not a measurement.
{"formula": "BiInO3", "space_group": "Pna2_1", "property": "band gap under pressure", "method": {"name": "r²SCAN, from cells of slightly less and more volume with the shape and atoms relaxed, at 0 K", "program": "dft", "known_error": "In our tests of r²SCAN on nine mostly stiff crystals without moments, the gap's dE/d ln V was on average 1.0 eV from the measured one and its dE/dP 7 meV per GPa, though a soft crystal's error per GPa can be many times that."}, "notes": ["The slopes leave out spin–orbit coupling, which can change them.", "The remaining notes are on the crystal's structure and ground state.", "With spin–orbit coupling a gap in r²SCAN is usually too narrow, so it needn't be nearer the real one than the gap without."], "caution": "Some of these results are doubtful; see the notes after them.", "structure": {"cell": {"a": 5.964, "b": 5.624, "c": 8.437}, "sites": [["Bi", "4a", 0.062, 0.0049, 0], ["In", "4a", 0.0023, 0.5024, 0.2208], ["O", "4a", 0.0457, 0.6109, 0.4619], ["O", "4a", 0.1671, 0.163, 0.2253], ["O", "4a", 0.2046, 0.1971, 0.6427]], "relaxed_in": "r²SCAN", "starting_structure": "a calculated one from the Materials Project"}, "values": {"gap_slope_with_pressure_meV_per_GPa": -5.6, "gap_slope_with_log_volume_eV": 0.54, "least_direct_gap_slope_with_log_volume_eV": null, "hydrostatic_bulk_modulus_GPa": 98.2}, "ground_state": {"method": "r²SCAN", "program": "dft", "energy_above_hull_meV_per_atom": 29, "band_gap_eV": 3.47, "band_gap_with_spin_orbit_eV": 3.06, "magnetic_order": "none"}, "notes_on_the_results": {"notes": ["With 2% less and more volume (steps of 0.02 in ln V), and the shape and atoms relaxed, the pressure changes by +2.09 and −1.84 GPa, which is a bulk modulus of 98.2 GPa. Each 1% of volume changes a by 0.05%, b by 0.26% and c by 0.69%.", "The r²SCAN gap changes by −11 meV when squeezed and by +11 meV when stretched, so dE/d ln V is 0.54 eV and dE/dP is −5.6 meV per GPa.", "The least direct gap changes by −20 meV when squeezed and by +12 meV when stretched. Those make no single slope. The squeezed side alone gives a dE/d ln V of 1.00 eV and the stretched side 0.58, and neither counts as a result.", "A slope of under 1 eV in the volume is within the method's error, so even its sign is unsure.", "The remaining notes are on the crystal's structure and ground state.", "Without spin–orbit coupling, a wide gap in r²SCAN of an oxide of Bi is typically within about 10% of the measured edge of absorption."]}, "run_times": {"this_property": ["r²SCAN relaxation in a fixed cell, 8 runs (20 atoms, 150 k-points): from 17 s (1 step) to 2.6 min (7 steps) on 16 vCPUs (AMD EPYC), summing to 8.1 min.", "r²SCAN single point with band energies, 3 runs (20 atoms, 36 k-points, bands at 50 k-points): 25 to 28 s each on 16 vCPUs, summing to 80 s.", "Together these used 2.5 vCPU-hours."]}}